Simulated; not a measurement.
{"formula": "LiCu5I6", "space_group": "P3m1", "property": "relaxed structure and formation energy", "method": {"name": "r²SCAN+rVV10", "program": "our DFT code", "known_error": "On layered crystals in our tests, it missed measured formation enthalpies by 0.08 eV per atom and volumes by 1.9% on average. Its competing phases and elements may have used any of our builds. Put on one zero, their energies agreed within 0.13 meV per atom in nine of ten, but about one magnetic run in fifty ended in another state."}, "notes": ["A learned potential took the relaxation's first steps, and DFT finished it. No distortion of lower symmetry was looked for, except any that an order of spins or orbitals brings, so the crystal may be unstable against one.", "The values with spin–orbit coupling rest on a further run, with no atom moved. All the others leave it out. In our tests on six compounds, our DFT code and VASP differed by 0.01 eV per atom on average in the coupling's effect on the formation energy.", "The hull is built from a list of measured and predicted phases of these elements, in the same method. Most of those were relaxed by a learned potential and then loosely by DFT, which in a few left the potential's cell as it was.", "In our tests the cohesive energies of 22 transition metals missed by 0.4 eV per atom on average, and a compound carries its elements' errors in proportion.", "A label such as Cu1 counts that element's sites, in the structure's order.", "The formation energy is relative to bcc Li, fcc Cu and solid I₂.", "Our list of phases has no other structure of this formula, so none was compared.", "r²SCAN binds monovalent Cu in halides too weakly against divalent Cu and the metal, by 0.3 to 0.5 eV for each Cu atom in our tests against measurement. So it makes the real CuCl, CuBr and CuI unstable, and halides with less Cu too stable.", "r²SCAN+rVV10 puts Cu's and Ag's filled d levels too high, so such a compound's gap is typically 1 to 2 eV too narrow, and can close.", "With spin–orbit coupling a gap in r²SCAN+rVV10 is usually too narrow, so it needn't be nearer the real one than the gap without."], "structure": {"cell": {"a": 4.158, "c": 21.471}, "sites": [["Li", "1a", 0, 0, 0], ["Cu", "1b", "1/3", "2/3", 0.0749], ["Cu", "1b", "1/3", "2/3", 0.4034], ["Cu", "1b", "1/3", "2/3", 0.7366], ["Cu", "1c", "2/3", "1/3", 0.3389], ["Cu", "1c", "2/3", "1/3", 0.6723], ["I", "1a", 0, 0, 0.1247], ["I", "1b", "1/3", "2/3", 0.2836], ["I", "1b", "1/3", "2/3", 0.6167], ["I", "1b", "1/3", "2/3", 0.9521], ["I", "1c", "2/3", "1/3", 0.4589], ["I", "1c", "2/3", "1/3", 0.7922]], "relaxed_in": "r²SCAN+rVV10", "before_relaxation": {"source": "a calculated one, made by putting other elements into a structure from the Materials Project or the Crystallography Open Database and relaxing it with the learned potential PET-OMat", "space_group": "P3m1", "cell": {"a": 4.22, "c": 22.489}, "sites": [["Li", "1a", 0, 0, 0], ["Cu", "1b", "1/3", "2/3", 0.0725], ["Cu", "1b", "1/3", "2/3", 0.4028], ["Cu", "1b", "1/3", "2/3", 0.7348], ["Cu", "1c", "2/3", "1/3", 0.3398], ["Cu", "1c", "2/3", "1/3", 0.6718], ["I", "1a", 0, 0, 0.1201], ["I", "1b", "1/3", "2/3", 0.2873], ["I", "1b", "1/3", "2/3", 0.6191], ["I", "1b", "1/3", "2/3", 0.9543], ["I", "1c", "2/3", "1/3", 0.4554], ["I", "1c", "2/3", "1/3", 0.7872]]}}, "values": {"formation_energy_eV_per_atom": -0.358, "energy_above_hull_meV_per_atom": 31, "cohesive_energy_eV_per_atom": 2.94, "band_gap_eV": 2.21, "gap_is_direct": true, "least_direct_gap_eV": 2.21, "density_g_per_cm3": 5.61, "volume_Å3_per_atom": 26.79, "magnetic_order": "none", "formation_energy_with_spin_orbit_eV_per_atom": -0.343, "band_gap_with_spin_orbit_eV": 2.0, "least_direct_gap_with_spin_orbit_eV": 2.0, "dimensions_of_bonding": 2, "is_polar": true, "nearest_neighbours_Å": {"Cu–I": 2.57, "Li–I": 2.61}, "neighbours": {"Li": "4 I (3 at 2.61 and 1 at 2.68 Å) and 3 Cu at 2.89 Å [LiI₄ tetrahedron, angles 106 to 113°]", "Cu1": "4 I (3 at 2.63 and 1 at 2.64 Å) and 3 Li at 2.89 Å [CuI₄ tetrahedron, angles 105 to 114°]", "Cu2, Cu3, Cu4 and Cu5": "4 I at 2.57 to 2.68 Å and 3 Cu at 2.77 Å [CuI₄ tetrahedron, angles 102 to 116°]", "I1": "3 Cu at 2.63 Å and 1 Li at 2.68 Å", "I2, I3, I5 and I6": "4 Cu at 2.57 to 2.68 Å", "I4": "3 Li at 2.61 Å and 1 Cu at 2.64 Å"}, "lowest_mixture_of_other_formulas": [{"formula": "Cu4I5", "space_group": "I-4", "share_of_atoms": 0.75, "formation_energy_eV_per_atom": -0.215, "structure_is_from": "OQMD"}, {"formula": "LiI", "space_group": "Fm-3m", "share_of_atoms": 0.167, "formation_energy_eV_per_atom": -1.365, "structure_is_from": "the Materials Project"}, {"formula": "Cu", "share_of_atoms": 0.083}], "energy_above_that_mixture_meV_per_atom": 31}, "notes_on_the_results": {"notes": ["Through its 4 I, Li shares edges with 3 Cu, and corners with 6 Li (Li–I–Li 106°). Through its 4 I, Cu1 shares edges with 3 Li, and corners with 6 Cu (Cu–I–Cu 105°). Through their 4 I, Cu2 to Cu5 each share edges with 3 Cu, and corners with 6 Cu (Cu–I–Cu 102°).", "The strongest bonds, judged by their lengths, form layers, and the shortest contact between those is I–I at 4.15 Å.", "No moments survive from a start with parallel spins.", "The band gap is direct, at Γ."]}, "run_times": {"relaxation_and_ground_state": ["Our DFT code, r²SCAN+rVV10 single point, 2 runs (12 atoms): 8 s (25 k-points) and 34 s (36 k-points, spin-polarised) on 4 vCPUs (Intel Xeon).", "Our DFT code, r²SCAN+rVV10 relaxation (12 atoms, 36 k-points, 7 steps): 36 s on 4 vCPUs (Intel Xeon).", "Our DFT code, r²SCAN+rVV10 relaxation (12 atoms, 162 k-points, 2 steps): 15 s on 16 vCPUs (Intel Xeon).", "Our DFT code, r²SCAN+rVV10 single point with band energies, 2 runs (12 atoms, 36 k-points): 11 s (bands at 4 k-points) and 20 s (bands at 32 k-points) on 4 vCPUs (Intel Xeon).", "Our DFT code, r²SCAN+rVV10+SOC single point with band energies, 2 runs (12 atoms, 25 k-points): 23 s (bands at 8 k-points) and 25 s (with a search for the band edges over many further k-points) on 16 vCPUs (Intel Xeon).", "Together these used 24 vCPU-minutes."]}}